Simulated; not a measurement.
{"formula": "Ca3Zr2SnN6", "space_group": "C2/m", "property": "band gap under pressure", "method": {"name": "r²SCAN, from cells of slightly less and more volume with the shape and atoms relaxed, at 0 K", "program": "dft", "known_error": "In our tests of r²SCAN on nine mostly stiff crystals without moments, the gap's dE/d ln V was on average 1.0 eV from the measured one and its dE/dP 7 meV per GPa, though a soft crystal's error per GPa can be many times that."}, "notes": ["The slopes leave out spin–orbit coupling, which can change them.", "The remaining notes are on the crystal's structure and ground state.", "The gap in r²SCAN is typically 20 to 30% too narrow, by our tests."], "caution": "Some of these results are doubtful; see the notes after them.", "values": {"gap_slope_with_pressure_meV_per_GPa": -1.6, "gap_slope_with_log_volume_eV": 0.27, "least_direct_gap_slope_with_log_volume_eV": -0.16, "hydrostatic_bulk_modulus_GPa": 167}, "structure": {"cell": {"a": 5.729, "b": 9.921, "c": 5.914, "beta": 108.83}, "sites": [["Ca", "2a", 0, 0, 0], ["Ca", "4g", 0, 0.3338, 0], ["Zr", "4h", 0, 0.1669, 0.5], ["Sn", "2d", 0, 0.5, 0.5], ["N", "4i", 0.235, 0, 0.7184], ["N", "8j", 0.2413, 0.3311, 0.7174]], "relaxed_in": "r²SCAN", "starting_structure": "a calculated one from the Alexandria database"}, "ground_state": {"method": "r²SCAN", "program": "dft", "energy_above_hull_meV_per_atom": 48, "band_gap_eV": 1.41, "band_gap_with_spin_orbit_eV": 1.39, "magnetic_order": "none"}, "notes_on_the_results": {"notes": ["With 2% less and more volume (steps of 0.02 in ln V), and the shape and atoms relaxed, the pressure changes by +3.48 and −3.19 GPa, which is a bulk modulus of 167 GPa. Each 1% of volume changes a by 0.32%, b by 0.33% and c by 0.35%, and the angles too.", "The r²SCAN gap changes by −7 meV when squeezed and by +4 meV when stretched, so dE/d ln V is 0.27 eV and dE/dP is −1.6 meV per GPa.", "The least direct gap changes by +1 meV when squeezed and by −5 meV when stretched, so its dE/d ln V is −0.16 eV and its dE/dP is 1.0 meV per GPa. The two sides differ, so that slope is rough.", "A slope of under 1 eV in the volume is within the method's error, so even its sign is unsure."]}, "run_times": {"this_property": ["r²SCAN relaxation in a fixed cell, 7 runs (12 atoms, 252 k-points): from 12 s (2 steps) to 34 s (4 steps) on 16 vCPUs (AMD EPYC), summing to 2.0 min.", "r²SCAN single point with band energies, 3 runs (12 atoms, 63 k-points, bands at 75 k-points): 15 to 27 s each on 4 vCPUs (AMD EPYC), summing to 62 s.", "Together these used 37 vCPU-minutes."]}}